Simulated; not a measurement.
{"formula": "Ba2ICl3", "space_group": "P-4m2", "property": "orbital make-up of the electronic states", "method": {"name": "r²SCAN+rVV10, with Löwdin's projections of the states", "program": "our DFT code", "known_error": "In our tests on 61 crystals, our DFT code and VASP agreed within 0.05 eV on a centre and 1 point on a share nine times in ten, but another choice of orbitals often changes a share by 10 to 60% of itself, and typically moves a centre by 0.1 eV, or by 0.3 for an early metal's d and 0.7 for a metal's p."}, "notes": ["Our DFT code projects the states on free atoms' orbitals, made orthogonal by Löwdin's method, and our own script averages over energy, so counts and shares are approximate.", "A shell's centre is the mean energy of the middle 80% of its filled states, over all its element's atoms, and its marks are the means around their 10% and 90% points. Its count includes its share of the bonds, so a formally empty shell has one too.", "Energies are from the valence-band top, and states are counted down to −17 eV. A shell may have gaps between its marks, so its centre is a mean and needn't be a level. Weight in a distant band can pull a mark far out, and the centre too.", "The shares of the highest filled and the lowest empty state are means over any states that are degenerate with them. Those within 0.3 eV can differ, since a flatter band nearby can outweigh that state.", "The rest of the states lies in shells that aren't named, such as most elements' outer s, or in no orbital, as between the atoms. Most metals' empty p shells aren't projected on, so their neighbours' counts and shares take in part of that weight.", "The empty d shell of Ba is projected on for the shares, and not for the counts.", "The d shell of Ba is wide enough to take in part of the neighbours' states, so its weight in the filled states can be too high.", "These states are calculated without spin–orbit coupling, which would split Ba 5p and I 5p.", "The remaining notes are on the crystal's structure and ground state.", "The gap of a halide in r²SCAN+rVV10 is typically 25 to 35% too narrow, by our tests.", "With spin–orbit coupling a gap in r²SCAN+rVV10 is usually too narrow, so it needn't be nearer the real one than the gap without."], "structure": {"cell": {"a": 5.344, "c": 7.579}, "sites": [["Ba", "2g", 0, 0.5, 0.2703], ["I", "1a", 0, 0, 0], ["Cl", "1b", 0.5, 0.5, 0], ["Cl", "1c", 0.5, 0.5, 0.5], ["Cl", "1d", 0, 0, 0.5]], "relaxed_in": "r²SCAN+rVV10", "starting_structure": "a calculated one from the Open Quantum Materials Database"}, "values": {"filled_shells": {"Ba 5p": {"electrons_per_atom": 6.0, "centre_eV": -11.54, "lower_mark_eV": -12.0, "upper_mark_eV": -11.0}, "I 5p": {"electrons_per_atom": 5.7, "centre_eV": -0.93, "lower_mark_eV": -2.2, "upper_mark_eV": -0.2}, "Cl 3p": {"electrons_per_atom": 5.8, "centre_eV": -1.93, "lower_mark_eV": -2.6, "upper_mark_eV": -0.9}}, "shares_within_0.3_eV_of_the_valence_band_top_percent": {"I 5p": 54, "Cl 3p": 40, "Ba 5d": 4, "the rest": 1}, "shares_within_0.3_eV_of_the_conduction_band_bottom_percent": {"Ba 5d": 79, "Cl 3p": 5, "I 5p": 2, "the rest": 14}, "shares_of_the_highest_filled_state_percent": {"I 5p": 52, "Cl 3p": 44, "Ba 5d": 4, "the rest": 1}, "shares_of_the_lowest_empty_state_percent": {"Ba 5d": 78, "Cl 3p": 5, "I 5p": 1, "the rest": 15}}, "ground_state": {"method": "r²SCAN+rVV10", "program": "our DFT code", "energy_above_hull_meV_per_atom": 106, "magnetic_order": "none"}, "notes_on_the_results": {"notes": ["The highest energy at which Ba 5p holds most of the states is −11.12 eV, and the next band begins 0.45 eV above that."]}, "run_times": {"this_property": ["Our DFT code, r²SCAN+rVV10 single point with density of states, 2 runs (6 atoms, 100 k-points, 968-point k-mesh for the density of states): 21 s each on 16 vCPUs (Intel Xeon).", "Of these, the runs added for the analysis of the shells (methods run: r²SCAN+rVV10) used 5.6 vCPU-minutes.", "Of these, the runs added for the analysis of the band edges (methods run: r²SCAN+rVV10) used 5.6 vCPU-minutes.", "A calculation may also rest on runs that weren't added for it."]}}